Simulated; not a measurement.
{"formula": "Ba3Ho4O9", "space_group": "R32", "property": "Pockels effect", "method": {"name": "r²SCAN perturbation theory for χ⁽²⁾, the Raman tensors, the Born charges and the vibrations at Γ, in a clamped cell at 0 K and at low optical frequency", "program": "Our DFT code, with our own scripts for combining those by Veithen, Gonze and Ghosez's formula", "known_error": "The error of these figures isn't known, since our tests against measurement counted no such run."}, "notes": ["A direction in square brackets is a lattice vector's.", "The remaining notes are on the crystal's structure and ground state.", "Ho is calculated as trivalent, with its 4f electrons held in the core, so their moment and levels are left out. Its PAW file is pslibrary's, regenerated with an added f projector that was set by agreement with VASP.", "The gap in r²SCAN is usually too narrow, but the 4f levels that are left out, above all Pr's and Tb's, can really lie inside a wide gap, and make the real one narrower still."], "caution": "The crystal's structure or ground state is in some doubt; see the notes after the results.", "values": {"largest_r_pm_per_V": null, "largest_n3r_pm_per_V": null, "largest_n3r_over_the_permittivity_along_the_field_pm_per_V": null}, "structure": {"cell": {"a": 6.066, "c": 25.263}, "sites": [["Ba", "3a", 0, 0, 0], ["Ba", "6c", 0, 0, 0.4174], ["Ho", "6c", 0, 0, 0.1568], ["Ho", "6c", 0, 0, 0.2819], ["O", "9d", 0.4393, 0, 0], ["O", "18f", 0.0135, 0.5643, 0.4438]], "relaxed_in": "r²SCAN", "starting_structure": "a calculated one from the Materials Project"}, "ground_state": {"method": "r²SCAN", "program": "our DFT code", "energy_above_hull_meV_per_atom": 24, "magnetic_order_without_4f_moments": "none"}, "notes_on_the_results": {"notes": ["This run failed a check, so its figures are only in these notes, as calculated, and aren't given as values. A polar vibration, at 18 cm⁻¹, is too near zero to tell whether the crystal would distort, since for such a vibration a real frequency under 20 cm⁻¹ can't be told from an imaginary one. That vibration's kinetic energy is 83% Ba and 10% O.", "The electrons' response keeps r²SCAN's own gap, which is about 3.8 eV on its k-mesh, though a mesh can miss the band edges. The cell is clamped, as above its acoustic resonances, so the part that a piezoelectric strain adds is left out.", "r in pm/V, with its electrons' and its ions' parts in brackets, and x along a and z along c: r₁₁ = +0.48 (+0.06, +0.42), r₄₁ = −0.14 (0.00, −0.14), and symmetry gives the rest.", "The largest coefficient for any polarisation of the light and direction of the field is 0.52 pm/V, for light polarised at θ = 75° from z and φ = −30° from x, and a field along [110]. The clamped permittivity along that field is 20.1.", "Of that coefficient, taken as positive, the electrons give +0.06 pm/V and the ions +0.46. The ions' largest parts come from the vibrations at 75 cm⁻¹ (+0.73 pm/V, with its kinetic energy 41% on Ba, 37% on Ho and 22% on O), 162 cm⁻¹ (−0.59 pm/V, with 75% on O and 21% on Ho) and 105 cm⁻¹ (+0.57 pm/V, with 85% on Ba). An assumed error of 0.06 eV/Å² in the force constants could change the largest r by about 0.08 pm/V.", "The electrons' refractive index n at low frequency is 1.972 for light polarised across c and 2.001 along it. A field E changes the refractive index n by −n³rE/2.", "The product n³r reaches 3.99 pm/V, for about the same light and field as r.", "The ratio of n³r to the clamped permittivity along the field reaches 0.20 pm/V, for about the same light and field as r.", "The remaining notes are on the crystal's structure and ground state.", "The crystal's relaxation began in space group R3 with 16 atoms in the primitive cell, and ended within 0.03 Å of the higher symmetry of space group R32.", "The crystal lies 24 meV per atom above another structure of this formula, one from our own calculations in space group R-3c."]}, "run_times": {"this_property": ["Our DFT code, r²SCAN DFPT Raman tensors and χ⁽²⁾ with their ground state, 2 runs (16 atoms, 3×3×3 k-mesh, 6×6×6 k-mesh for the field's response in a reduced basis): 17 to 20 min each on 16 vCPUs (AMD EPYC).", "Our DFT code, r²SCAN DFPT Γ-point phonons, permittivity and Born charges with their ground state (16 atoms, 49 k-points, 64-point k-mesh for the field's response in a reduced basis): 8.9 min on 16 vCPUs (AMD EPYC).", "Together these used 12 vCPU-hours."]}}